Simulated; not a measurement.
{"formula": "Pd2CrO6", "space_group": "P-1", "property": "electronic permittivity and Born charges", "method": {"name": "HSE06 perturbation theory, with the ions held, on the structure from r²SCAN+rVV10, in its magnetic order", "program": "dft", "known_error": "In our tests of HSE06 on 15 magnetic insulators, beside four in which it gave no value or didn't finish, the electronic permittivity was typically 6% from the measured one, and no crystal's mean error was much over 10%, except in two compounds of Eu, whose values were 20 and 51% too high, but no tested crystal was made of layers or chains."}, "notes": ["The indices and the reflectance, at normal incidence, hold well below the gap and above the vibrations, and the polarisability is by Clausius and Mossotti's relation. A single permittivity is a mean over directions, and the single index and the reflectance follow from the mean electronic permittivity. The principal indices are listed lowest first, and the birefringence is their spread.", "Tensors have x along a and y in the plane of a and b, and a Born tensor is that of the atom at its site's listed position, with a row for each direction of the field. An element's sites are numbered in the structure's order.", "The structure's stability wasn't tested in HSE06.", "The remaining notes are on the crystal's structure and ground state.", "The crystal's structure is within 0.1 Å of space group C2/m.", "Without a U, the gap in r²SCAN+rVV10 of a compound with moments on an open d shell can be several times too narrow.", "r²SCAN+rVV10 can choose the wrong magnetic order, or give one to a crystal that really has none."], "caution": "Some of these results are doubtful; see the notes after them.", "values": {"electronic_permittivity": 7.64, "refractive_index": 2.76, "principal_refractive_indices": [1.82, 3.062, 3.2], "birefringence": 1.38, "reflectance_below_the_gap": 0.22, "electronic_polarisability_Å3_per_formula_unit": 16.5, "electronic_permittivity_tensor": [[9.7, 0.36, 0.24], [0.36, 6.03, 3.25], [0.24, 3.25, 7.19]], "born_charges_e": [{"site": "Pd", "mean": 3.71, "tensor": [[5.01, 0.19, 0.18], [-0.04, 2.74, 2.02], [0.04, 2.07, 3.39]]}, {"site": "Cr", "mean": 5.35, "tensor": [[6.66, 0.87, -0.41], [0.9, 4.38, 2.45], [0.61, 2.79, 5.0]]}, {"site": "O1", "mean": -2.17, "tensor": [[-2.82, -0.05, 0.03], [-0.04, -1.59, -1.25], [-0.03, -1.11, -2.1]]}, {"site": "O2", "mean": -1.87, "tensor": [[-2.56, -0.07, -0.08], [0.01, -1.34, -1.04], [-0.01, -1.0, -1.7]]}, {"site": "O3", "mean": -2.35, "tensor": [[-2.96, -0.5, 0.07], [-0.38, -2.0, -0.95], [-0.3, -1.35, -2.08]]}]}, "structure": {"cell": {"a": 2.981, "b": 5.527, "c": 6.3, "alpha": 95.58, "beta": 103.65, "gamma": 90.69}, "sites": [["Pd", "2i", 0.3386, 0.669, 0.6703], ["Cr", "1a", 0, 0, 0], ["O", "2i", 0.1475, 0.0892, 0.3124], ["O", "2i", 0.1744, 0.5736, 0.3447], ["O", "2i", 0.5022, 0.778, 0.9926]], "relaxed_in": "r²SCAN+rVV10", "starting_structure": "a calculated one from the Alexandria database"}, "ground_state": {"method": "r²SCAN+rVV10", "program": "dft", "energy_above_hull_meV_per_atom": 127, "magnetic_order": "ferromagnetic", "kind_of_order_is_decided_in_this_method": false}, "notes_on_the_results": {"notes": ["Light that passes straight through the layers has indices of 3.062 and 3.198, which differ by 0.136.", "Where the gap without exact exchange is narrow or closed, as it is here, HSE06's electronic permittivity can be far off.", "The remaining notes are on the crystal's structure and ground state.", "The magnetic order is undecided, since the lowest states are too close to rank with confidence.", "The gap depends on the order: in r²SCAN+rVV10 and on the same k-points, another state, with opposed spins and no net moment, has a gap that is 0.10 eV wider."]}, "run_times": {"this_property": ["HSE06 single point (9 atoms, 84 k-points, spin-polarised): 35 s on 16 vCPUs (AMD EPYC).", "HSE06 DFPT permittivity and Born charges with their ground state (9 atoms, 84 k-points, further k-points of its own for the field's response, spin-polarised): 6.1 min on 16 vCPUs (AMD EPYC).", "Together these used 1.8 vCPU-hours."]}}